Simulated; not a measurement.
{"formula": "AgBiCr2O8", "space_group": "I-4", "property": "dielectric response", "method": {"name": "r²SCAN perturbation theory, at 0 K", "program": "dft", "known_error": "In our tests of r²SCAN on salts of Pb or Bi, without spin–orbit coupling, no electronic permittivity under 10 was compared with a measurement."}, "notes": ["The indices and the reflectance, at normal incidence, hold well below the gap and above the vibrations, and the polarisability is by Clausius and Mossotti's relation. A single permittivity is a mean over directions, and the single index and the reflectance follow from the mean electronic permittivity. The principal indices are listed lowest first, and the birefringence is their spread.", "Tensors have x along a and y in the plane of a and b, and a Born tensor is that of the atom at its site's listed position, with a row for each direction of the field. An element's sites are numbered in the structure's order.", "The listed frequencies are harmonic, at Γ and transverse, with each degenerate set given once, and a negative one is imaginary. Stability away from Γ wasn't calculated.", "The remaining notes are on the crystal's structure and ground state.", "The gap in r²SCAN is typically 20 to 30% too narrow, by our tests.", "With spin–orbit coupling a gap in r²SCAN is usually too narrow, so it needn't be nearer the real one than the gap without."], "values": {"static_permittivity": null, "electronic_permittivity": 6.81, "ionic_permittivity": null, "refractive_index": 2.61, "principal_refractive_indices": [2.488, 2.668, 2.668], "birefringence": 0.18, "reflectance_below_the_gap": 0.199, "electronic_polarisability_Å3_per_formula_unit": 23.5, "static_permittivity_tensor": null, "electronic_permittivity_tensor": [[7.12, 0, 0], [0, 7.12, 0], [0, 0, 6.19]], "born_charges_e": [{"site": "Ag", "mean": 1.2, "tensor": [[1.25, 0.03, 0], [-0.03, 1.25, 0], [0, 0, 1.09]]}, {"site": "Bi", "mean": 6.27, "tensor": [[6.35, 0.1, 0], [-0.1, 6.35, 0], [0, 0, 6.1]]}, {"site": "Cr1", "mean": 4.23, "tensor": [[3.97, -0.48, 0], [0.48, 3.97, 0], [0, 0, 4.74]]}, {"site": "Cr2", "mean": 4.43, "tensor": [[5.17, 0.6, 0], [-0.6, 5.17, 0], [0, 0, 2.96]]}, {"site": "O1", "mean": -2.01, "tensor": [[-0.96, -0.51, 0.43], [-0.7, -2.54, 1.8], [0.63, 1.78, -2.53]]}, {"site": "O2", "mean": -2.02, "tensor": [[-2.1, -1.98, -0.59], [-1.65, -2.77, -0.72], [-0.33, -0.49, -1.19]]}], "infrared_active_frequencies_cm-1": [-24, 42, 89, 98, 122, 147, 154, 223, 321, 352, 363, 390, 415, 426, 805, 819, 840, 871], "permittivity_that_each_adds": null, "other_optical_frequencies_cm-1": [195, 264, 351, 408, 852, 868], "highest_polar_longitudinal_frequency_cm-1": 935}, "structure": {"cell": {"a": 5.069, "c": 11.626}, "sites": [["Ag", "2a", 0, 0, 0], ["Bi", "2c", 0, 0.5, 0.25], ["Cr", "2b", 0, 0, 0.5], ["Cr", "2d", 0, 0.5, 0.75], ["O", "8g", 0.1232, 0.2398, 0.4201], ["O", "8g", 0.1295, 0.7435, 0.8259]], "relaxed_in": "r²SCAN", "starting_structure": "a measured one from the Crystallography Open Database"}, "ground_state": {"method": "r²SCAN", "program": "dft", "energy_above_hull_meV_per_atom": 0, "magnetic_order": "none"}, "notes_on_the_results": {"notes": ["The static permittivity is too unsure to count as a result. A vibration at Γ is imaginary, at 24i cm⁻¹, so in r²SCAN the crystal would distort, unless zero-point motion or heat holds it. The ions' response holds only at a minimum. Moving the atoms along the vibration at 24i cm⁻¹ would lower the space group to C2. From the electrons and the real vibrations alone, the static permittivity would be 139 in the plane of a and b and 9.47 along c, with a mean of 95.6.", "The lowest optical vibration's kinetic energy is 52% Bi, 29% O and 19% Cr, and the highest one's 65% O and 35% Cr.", "By site, the lowest vibration's kinetic energy is 52% Bi, 22% O1 and 15% Cr1."]}, "run_times": {"this_property": ["r²SCAN DFPT Γ-point phonons, permittivity and Born charges with their ground state (12 atoms, 128 k-points, 128-point k-mesh for the density and further k-points of its own for the field's response): 30 s on 16 vCPUs (AMD EPYC).", "r²SCAN DFPT Γ-point phonons with their ground state (12 atoms, 432 k-points): 62 s on 16 vCPUs (AMD EPYC).", "Together these used 25 vCPU-minutes."]}}